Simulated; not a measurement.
{"series": "On fluorinated bixbyite In₂O₃(111), with 3.4 F per nm², Al(CH₃)₂L hands one L to one In atom, and leaves with one of the surface's halogen atoms", "what_changes": "the ligand L", "about": "These values are gathered from the members' own records, and the series may have further members that aren't given here. A pair of members is compared in the methods that have both. The methods disagree on it if two put it in opposite orders, each by more than any stated margin, and it's otherwise too close to tell if one is within that margin. Signs are counted likewise. A percentage is null where the mean size is within the margin. Agreement between methods doesn't show that they're right.", "quantities": [{"quantity": "the barrier from the lowest earlier minimum on the surface to the saddle, in eV", "methods_and_checks": ["A model of a step in thermal atomic layer etching. Materials and reagents are varied systematically, so this pair needn't be a known or workable etch. A star marks what is bound to the surface. Each gas is the one written molecule, though some would condense or form dimers, as those of Al and Ga do strongly. Plane-wave PAW DFT on slabs in the DFT code, with no zero-point terms. A learned potential proposed the structures, r²SCAN+rVV10 converged them, and any other method is a single point on those. This sort missed our check against the temperatures at which chlorosilanes begin to exchange Cl for F on fluoride powders, which tests only an order. Over 14 cases, the path's highest point over the free reagent in r²SCAN+rVV10 put 16 of 22 like pairs (73%) in the measured order, where the mark was 75% and chance gives 50%. No other reagent or sort of surface was tested. Si(CH₃)₄, which doesn't react, lay above SiCl₄ on 5 of the 5 fluorides that have both values, where the mark was 5 of 6. No single step's measured barrier was found. RPBE has no dispersion term, so can put a state that dispersion binds, as it does a large adsorbed molecule, far too high. The methods' agreement is therefore also counted without it. A search with twice the effort and another seed led DFT to a highest saddle or a product over 0.1 eV lower in 8 of 28 repeated cases (by up to 1.19 eV), and to another sort of outcome in 3. On bare oxides alone, it found a lower one in 4 of 7. "], "members": [{"member": "CH₃", "note": "F* + Al(CH₃)₃ → CH₃* + AlF(CH₃)₂. Al goes to a bridging F that isn't bonded to that In atom. The Al–F bond is already made at the path's start, and its forming may have a barrier. In r²SCAN+rVV10 this path's own products lie 0.6 eV above the saddle. Its own record lists a doubt. It counts from the gas bound at another site.", "r²SCAN+rVV10": 1.41, "HSE06-D3(BJ)": 1.42, "RPBE": 0.94}, {"member": "Cl", "note": "F* + AlCl(CH₃)₂ → Cl* + AlF(CH₃)₂. Al goes to a bridging F of the same In atom. The Al–F bond is already made at the path's start, and its forming may have a barrier. In r²SCAN+rVV10 this path's own products lie 0.4 eV above the saddle. No path was converged up to one of its minima, so a higher saddle may lie there. Its own record lists a doubt. Its saddle is very loose, or another motion's.", "r²SCAN+rVV10": 1.34, "HSE06-D3(BJ)": 1.37, "rev-vdW-DF2": 1.24, "RPBE": 1.29, "ωB97M-V": 1.3}, {"member": "H", "note": "F* + AlH(CH₃)₂ → H* + AlF(CH₃)₂. Al goes to a bridging F of the same In atom. In r²SCAN+rVV10 this path's own products lie 0.9 eV above the saddle. No path was converged up to one of its minima, so a higher saddle may lie there. In r²SCAN+rVV10 another proposed path, which wasn't followed, has a saddle 0.4 eV lower. Its own record lists a doubt. It counts from the gas bound at another site.", "HSE06-D3(BJ)": 1.2, "rev-vdW-DF2": 1.05, "RPBE": 1.01, "ωB97M-V": 1.19}]}, {"quantity": "the largest rise on the whole way from the reactants to the products, any desorption included, in eV", "methods_and_checks": ["A model of a step in thermal atomic layer etching. Materials and reagents are varied systematically, so this pair needn't be a known or workable etch. A star marks what is bound to the surface. Each gas is the one written molecule, though some would condense or form dimers, as those of Al and Ga do strongly. Plane-wave PAW DFT on slabs in the DFT code, with no zero-point terms. A learned potential proposed the structures, r²SCAN+rVV10 converged them, and any other method is a single point on those. This sort missed our check against the temperatures at which chlorosilanes begin to exchange Cl for F on fluoride powders, which tests only an order. Over 14 cases, the path's highest point over the free reagent in r²SCAN+rVV10 put 16 of 22 like pairs (73%) in the measured order, where the mark was 75% and chance gives 50%. No other reagent or sort of surface was tested. Si(CH₃)₄, which doesn't react, lay above SiCl₄ on 5 of the 5 fluorides that have both values, where the mark was 5 of 6. No single step's measured barrier was found. RPBE has no dispersion term, so can put a state that dispersion binds, as it does a large adsorbed molecule, far too high. The methods' agreement is therefore also counted without it. A search with twice the effort and another seed led DFT to a highest saddle or a product over 0.1 eV lower in 8 of 28 repeated cases (by up to 1.19 eV), and to another sort of outcome in 3. On bare oxides alone, it found a lower one in 4 of 7. "], "members": [{"member": "CH₃", "note": "F* + Al(CH₃)₃ → CH₃* + AlF(CH₃)₂. Al goes to a bridging F that isn't bonded to that In atom. The Al–F bond is already made at the path's start, and its forming may have a barrier. In r²SCAN+rVV10 this path's own products lie 0.6 eV above the saddle. Its own record lists a doubt.", "r²SCAN+rVV10": 2.55, "HSE06-D3(BJ)": 2.57, "rev-vdW-DF2": 2.07, "RPBE": 1.17}, {"member": "Cl", "note": "F* + AlCl(CH₃)₂ → Cl* + AlF(CH₃)₂. Al goes to a bridging F of the same In atom. The Al–F bond is already made at the path's start, and its forming may have a barrier. In r²SCAN+rVV10 this path's own products lie 0.4 eV above the saddle. No path was converged up to one of its minima, so a higher saddle may lie there. In r²SCAN+rVV10 it is the leaving molecule's desorption (with any later settling of the surface), after the exchange, from the most strongly bound state that a separate search found, into which no path was calculated. Along the path alone it's 2.28 eV. Its own record lists a doubt.", "r²SCAN+rVV10": 2.4, "HSE06-D3(BJ)": 2.41, "rev-vdW-DF2": 1.91, "RPBE": 1.29, "ωB97M-V": 2.34}, {"member": "H", "note": "F* + AlH(CH₃)₂ → H* + AlF(CH₃)₂. Al goes to a bridging F of the same In atom. In r²SCAN+rVV10 this path's own products lie 0.9 eV above the saddle. No path was converged up to one of its minima, so a higher saddle may lie there. In r²SCAN+rVV10 another proposed path, which wasn't followed, has a saddle 0.4 eV lower. Its own record lists a doubt. It counts from the gas bound at another site.", "HSE06-D3(BJ)": 2.18, "rev-vdW-DF2": 1.7, "RPBE": 1.01, "ωB97M-V": 2.16}]}, {"quantity": "the saddle's energy from the gas, in eV", "methods_and_checks": ["A model of a step in thermal atomic layer etching. Materials and reagents are varied systematically, so this pair needn't be a known or workable etch. A star marks what is bound to the surface. Each gas is the one written molecule, though some would condense or form dimers, as those of Al and Ga do strongly. Plane-wave PAW DFT on slabs in the DFT code, with no zero-point terms. A learned potential proposed the structures, r²SCAN+rVV10 converged them, and any other method is a single point on those. This sort missed our check against the temperatures at which chlorosilanes begin to exchange Cl for F on fluoride powders, which tests only an order. Over 14 cases, the path's highest point over the free reagent in r²SCAN+rVV10 put 16 of 22 like pairs (73%) in the measured order, where the mark was 75% and chance gives 50%. No other reagent or sort of surface was tested. Si(CH₃)₄, which doesn't react, lay above SiCl₄ on 5 of the 5 fluorides that have both values, where the mark was 5 of 6. No single step's measured barrier was found. RPBE has no dispersion term, so can put a state that dispersion binds, as it does a large adsorbed molecule, far too high. The methods' agreement is therefore also counted without it. A search with twice the effort and another seed led DFT to a highest saddle or a product over 0.1 eV lower in 8 of 28 repeated cases (by up to 1.19 eV), and to another sort of outcome in 3. On bare oxides alone, it found a lower one in 4 of 7. "], "members": [{"member": "CH₃", "note": "F* + Al(CH₃)₃ → CH₃* + AlF(CH₃)₂. Al goes to a bridging F that isn't bonded to that In atom. The Al–F bond is already made at the path's start, and its forming may have a barrier. In r²SCAN+rVV10 this path's own products lie 0.6 eV above the saddle. Its own record lists a doubt.", "r²SCAN+rVV10": -0.65, "HSE06-D3(BJ)": -0.66, "rev-vdW-DF2": -0.36, "RPBE": 0.57}, {"member": "Cl", "note": "F* + AlCl(CH₃)₂ → Cl* + AlF(CH₃)₂. Al goes to a bridging F of the same In atom. The Al–F bond is already made at the path's start, and its forming may have a barrier. In r²SCAN+rVV10 this path's own products lie 0.4 eV above the saddle. No path was converged up to one of its minima, so a higher saddle may lie there. Its own record lists a doubt. Its saddle is very loose, or another motion's.", "r²SCAN+rVV10": -1.05, "HSE06-D3(BJ)": -1.12, "rev-vdW-DF2": -0.81, "RPBE": 0.12, "ωB97M-V": -1.08}, {"member": "H", "note": "F* + AlH(CH₃)₂ → H* + AlF(CH₃)₂. Al goes to a bridging F of the same In atom. In r²SCAN+rVV10 this path's own products lie 0.9 eV above the saddle. No path was converged up to one of its minima, so a higher saddle may lie there. In r²SCAN+rVV10 another proposed path, which wasn't followed, has a saddle 0.4 eV lower. Its own record lists a doubt.", "r²SCAN+rVV10": -1.23, "HSE06-D3(BJ)": -1.38, "rev-vdW-DF2": -1.09, "RPBE": -0.38, "ωB97M-V": -1.23}], "agreement": {"margin": 0.03, "all methods but RPBE": {"on_each_member's_sign": {"agree": 3, "disagree": 0}, "on_each_pair's_order": {"agree": 3, "disagree": 0}}, "all methods": {"on_each_member's_sign": {"agree": 1, "disagree": 2}, "on_each_pair's_order": {"agree": 3, "disagree": 0}}, "HSE06-D3(BJ) against r²SCAN+rVV10": {"on_each_member's_sign": {"agree": 3, "disagree": 0}, "on_each_pair's_order": {"agree": 3, "disagree": 0}, "mean_difference": -0.0767, "mean_absolute_difference_as_percent_of_the_mean_size": 7.8, "mean_absolute_difference_in_changes_between_members_as_percent_of_their_mean_size": 24.1}, "rev-vdW-DF2 against r²SCAN+rVV10": {"on_each_member's_sign": {"agree": 3, "disagree": 0}, "on_each_pair's_order": {"agree": 3, "disagree": 0}, "mean_difference": 0.223, "mean_absolute_difference_as_percent_of_the_mean_size": 22.9, "mean_absolute_difference_in_changes_between_members_as_percent_of_their_mean_size": 25.9}, "ωB97M-V against r²SCAN+rVV10": {"on_each_member's_sign": {"agree": 2, "disagree": 0}, "on_each_pair's_order": {"agree": 1, "disagree": 0}, "mean_difference": -0.015, "mean_absolute_difference_as_percent_of_the_mean_size": 1.3, "mean_absolute_difference_in_changes_between_members_as_percent_of_their_mean_size": 16.7}, "RPBE against r²SCAN+rVV10": {"on_each_member's_sign": {"agree": 1, "disagree": 2}, "on_each_pair's_order": {"agree": 3, "disagree": 0}, "mean_difference": 1.08, "mean_absolute_difference_as_percent_of_the_mean_size": 110.6, "mean_absolute_difference_in_changes_between_members_as_percent_of_their_mean_size": 63.8}}}, {"quantity": "the adsorption energy, in eV", "methods_and_checks": ["A model of a step in thermal atomic layer etching. Materials and reagents are varied systematically, so this pair needn't be a known or workable etch. A star marks what is bound to the surface. Each gas is the one written molecule, though some would condense or form dimers, as those of Al and Ga do strongly. Plane-wave PAW DFT on slabs in the DFT code, with no zero-point terms. A learned potential proposed the structures, r²SCAN+rVV10 converged them, and any other method is a single point on those. This sort missed our check against the temperatures at which chlorosilanes begin to exchange Cl for F on fluoride powders, which tests only an order. Over 14 cases, the path's highest point over the free reagent in r²SCAN+rVV10 put 16 of 22 like pairs (73%) in the measured order, where the mark was 75% and chance gives 50%. No other reagent or sort of surface was tested. Si(CH₃)₄, which doesn't react, lay above SiCl₄ on 5 of the 5 fluorides that have both values, where the mark was 5 of 6. No single step's measured barrier was found. RPBE has no dispersion term, so can put a state that dispersion binds, as it does a large adsorbed molecule, far too high. The methods' agreement is therefore also counted without it. A search with twice the effort and another seed led DFT to a highest saddle or a product over 0.1 eV lower in 8 of 28 repeated cases (by up to 1.19 eV), and to another sort of outcome in 3. On bare oxides alone, it found a lower one in 4 of 7. "], "members": [{"member": "CH₃", "note": "F* + Al(CH₃)₃ → CH₃* + AlF(CH₃)₂. The gas is bound as an adduct, by its Al to the surface's O. Its own record lists a doubt.", "r²SCAN+rVV10": -2.06, "HSE06-D3(BJ)": -2.09, "rev-vdW-DF2": -1.61, "RPBE": -0.37}, {"member": "Cl", "note": "F* + AlCl(CH₃)₂ → Cl* + AlF(CH₃)₂. The gas is bound as an adduct, by its Al to the surface's F. Its own record lists a doubt.", "r²SCAN+rVV10": -2.39, "HSE06-D3(BJ)": -2.49, "rev-vdW-DF2": -2.05, "RPBE": -1.17, "ωB97M-V": -2.38}, {"member": "H", "note": "F* + AlH(CH₃)₂ → H* + AlF(CH₃)₂. The gas is bound as an adduct, by its Al to the surface's F. Its own record lists a doubt.", "HSE06-D3(BJ)": -2.57, "rev-vdW-DF2": -2.13, "RPBE": -1.39, "ωB97M-V": -2.42}]}, {"quantity": "the reaction energy, in eV", "methods_and_checks": ["A model of a step in thermal atomic layer etching. Materials and reagents are varied systematically, so this pair needn't be a known or workable etch. A star marks what is bound to the surface. Each gas is the one written molecule, though some would condense or form dimers, as those of Al and Ga do strongly. Plane-wave PAW DFT on slabs in the DFT code, with no zero-point terms. A learned potential proposed the structures, r²SCAN+rVV10 converged them, and any other method is a single point on those. This sort missed our check against the temperatures at which chlorosilanes begin to exchange Cl for F on fluoride powders, which tests only an order. Over 14 cases, the path's highest point over the free reagent in r²SCAN+rVV10 put 16 of 22 like pairs (73%) in the measured order, where the mark was 75% and chance gives 50%. No other reagent or sort of surface was tested. Si(CH₃)₄, which doesn't react, lay above SiCl₄ on 5 of the 5 fluorides that have both values, where the mark was 5 of 6. No single step's measured barrier was found. RPBE has no dispersion term, so can put a state that dispersion binds, as it does a large adsorbed molecule, far too high. The methods' agreement is therefore also counted without it. A search with twice the effort and another seed led DFT to a highest saddle or a product over 0.1 eV lower in 8 of 28 repeated cases (by up to 1.19 eV), and to another sort of outcome in 3. On bare oxides alone, it found a lower one in 4 of 7. "], "members": [{"member": "CH₃", "note": "F* + Al(CH₃)₃ → CH₃* + AlF(CH₃)₂. Its own record lists a doubt.", "r²SCAN+rVV10": -0.09, "HSE06-D3(BJ)": -0.19, "rev-vdW-DF2": -0.21, "RPBE": -0.03}, {"member": "Cl", "note": "F* + AlCl(CH₃)₂ → Cl* + AlF(CH₃)₂. Its own record lists a doubt. ", "r²SCAN+rVV10": -0.6, "HSE06-D3(BJ)": -0.72, "rev-vdW-DF2": -0.61, "RPBE": -0.39, "ωB97M-V": -0.64}, {"member": "H", "note": "F* + AlH(CH₃)₂ → H* + AlF(CH₃)₂. Its own record lists a doubt. ", "r²SCAN+rVV10": -0.29, "HSE06-D3(BJ)": -0.39, "rev-vdW-DF2": -0.43, "RPBE": -0.51, "ωB97M-V": -0.26}], "agreement": {"margin": 0.03, "all methods but RPBE": {"on_each_member's_sign": {"agree": 3, "disagree": 0}, "on_each_pair's_order": {"agree": 3, "disagree": 0}}, "all methods": {"on_each_member's_sign": {"agree": 2, "disagree": 0, "too_close_to_tell": 1}, "on_each_pair's_order": {"agree": 2, "disagree": 1}}, "HSE06-D3(BJ) against r²SCAN+rVV10": {"on_each_member's_sign": {"agree": 3, "disagree": 0}, "on_each_pair's_order": {"agree": 3, "disagree": 0}, "mean_difference": -0.107, "mean_absolute_difference_as_percent_of_the_mean_size": 32.7, "mean_absolute_difference_in_changes_between_members_as_percent_of_their_mean_size": 3.9}, "rev-vdW-DF2 against r²SCAN+rVV10": {"on_each_member's_sign": {"agree": 3, "disagree": 0}, "on_each_pair's_order": {"agree": 3, "disagree": 0}, "mean_difference": -0.09, "mean_absolute_difference_as_percent_of_the_mean_size": 27.6, "mean_absolute_difference_in_changes_between_members_as_percent_of_their_mean_size": 25.5}, "ωB97M-V against r²SCAN+rVV10": {"on_each_member's_sign": {"agree": 2, "disagree": 0}, "on_each_pair's_order": {"agree": 1, "disagree": 0}, "mean_difference": -0.005, "mean_absolute_difference_as_percent_of_the_mean_size": 7.9, "mean_absolute_difference_in_changes_between_members_as_percent_of_their_mean_size": 22.6}, "RPBE against r²SCAN+rVV10": {"on_each_member's_sign": {"agree": 2, "disagree": 0, "too_close_to_tell": 1}, "on_each_pair's_order": {"agree": 2, "disagree": 1}, "mean_difference": 0.0167, "mean_absolute_difference_as_percent_of_the_mean_size": 50.0, "mean_absolute_difference_in_changes_between_members_as_percent_of_their_mean_size": 84.3}}}]}